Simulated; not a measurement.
{"formula": "Sr2NiSb2", "space_group": "C2/m", "property": "plasma frequency and Fermi velocity", "method": {"name": "r²SCAN+rVV10", "program": "The DFT code and BoltzTraP2 26.3.1", "known_error": "In our tests on 28 metals, its plasma frequencies missed the measured ones by 13% in the median and were mostly too high, most of all in the magnets Fe and FeSn, at 1.7 and 2.6 times the measured."}, "notes": ["BoltzTraP2 interpolated the bands from 1566 irreducible k-points. The sums over the Fermi surface are at 300 K, without spin–orbit coupling. The plasma frequency is Drude's, unscreened. All electrons are taken to have one mean free path λ, which isn't calculated. Correlations that make electrons heavier are left out."], "values": {"plasma_frequency_eV": 2.25, "rms_fermi_velocity_1e5_m_per_s": 3.34, "resistivity_times_mean_free_path_1e-16_ohm_m2": 36.1, "lowest_plasma_frequency_eV": 0.93, "highest_plasma_frequency_eV": 3.36, "resistivity_times_mean_free_path_along_best_axis_1e-16_ohm_m2": 19.1, "resistivity_times_mean_free_path_along_worst_axis_1e-16_ohm_m2": 144}, "structure": {"cell": {"a": 12.069, "b": 4.307, "c": 11.783, "beta": 109.97}, "sites": [["Sr", "4i", 0.0839, 0, 0.3975], ["Sr", "4i", 0.3115, 0, 0.8645], ["Ni", "4i", 0.425, 0, 0.1866], ["Sb", "4i", 0.0488, 0, 0.9017], ["Sb", "4i", 0.3448, 0, 0.3531]], "relaxed_in": "r²SCAN+rVV10", "starting_structure": "a calculated one from the Alexandria database"}, "ground_state": {"method": "r²SCAN+rVV10", "program": "dft", "energy_above_hull_meV_per_atom": 76, "magnetic_order": "none"}, "notes_on_the_results": {"notes": ["The plasma frequency is 3.36 eV along b, 1.74 at 11° from a and 0.93 at 11° from the normal to the ab plane, with a root mean square of 2.25. On their own k-mesh, these sums have 0.50 states per eV and atom at the Fermi level.", "The resistivity times λ is 19.1 × 10⁻¹⁶ Ω m² along b, 41.8 at 9° from a and 144 at 9° from the normal to the ab plane, with a harmonic mean of 36.1."]}, "run_times": {"this_property": ["r²SCAN+rVV10 single point with band energies, 7 runs (10 atoms, 180 k-points): from 14 s (bands at 82 k-points) to 57 s (bands at 1,566 k-points) on 16 vCPUs (AMD EPYC), summing to 3.7 min.", "BoltzTraP2, band interpolation and Boltzmann transport, 4 runs (10 atoms, 6 bands): from 3 s (82 irreducible k-points) to 12 s (1,566 irreducible k-points) on 4 vCPUs (AMD EPYC), summing to 23 s.", "Together these used 60 vCPU-minutes."]}}